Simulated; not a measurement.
{"formula": "Dy2S3", "space_group": "Pnma", "property": "a lanthanide's 4f levels, the gap with them, and whether a valence holds", "method": {"name": "r²SCAN+U on the 4f shell, starting from the crystal as relaxed in r²SCAN", "program": "our DFT code", "settings": {"U": 5, "valence": 3}, "run_in": "r²SCAN+U, with Dy³⁺ and U = 5 eV", "in_general": "The crystal is recalculated, unmoved, with U on the 4f electrons, their spins usually parallel, without spin–orbit coupling or multiplets. Gaps are mostly too narrow: at U = 5 eV, EuO gets 0.3 eV in its measured cell, against 0.9 measured (Steeneken, arXiv:1203.6771), and less if relaxed without U. Trivalent ions' 4f levels lie 1.5 to 2.5 eV too low against anions' states, which widens Ce³⁺'s gaps. Our DFT code or VASP gives the states and their weights on the 4f shell, and our own scripts steer the shell to its valence and read the levels from those weights.", "caveats": ["Against an anion's states this method often puts a trivalent ion's 4f levels 1.5 to 2.5 eV too low, as measured gaps show.", "The U of 5 eV was chosen here among published values, partly by the measured gaps of the lanthanides' sesquioxides, which may have included this crystal.", "Our PAW files hold the 4f electrons of Dy in the core, as those of a trivalent ion, so its 4f moments and levels are left out unless a method treats that shell by name."]}, "notes": ["Which orbitals are filled was chosen by a search in PBEsol+U, which doesn't prove that no filling is lower."], "structure": {"cell": {"a": 7.303, "b": 3.876, "c": 15.158}, "sites": [["Dy", "4c", 0.1392, 0.25, 0.2049], ["Dy", "4c", 0.2661, 0.25, 0.9575], ["S", "4c", 0.0105, 0.25, 0.3927], ["S", "4c", 0.1521, 0.25, 0.7816], ["S", "4c", 0.377, 0.25, 0.5679]], "relaxed_in": "r²SCAN", "starting_structure": "a measured one from the Crystallography Open Database"}, "values": {"band_gap_with_the_4f_electrons_by_r²SCAN+U_in_eV": 0.91, "position_of_the_highest_filled_4f_level_by_r²SCAN+U_in_eV": -3.9, "position_of_the_lowest_empty_4f_level_by_r²SCAN+U_in_eV": 2.2, "whether_the_4f_shell_keeps_its_valence_in_r²SCAN+U": true}, "notes_on_the_results": {"notes": ["4f levels: our DFT code calculated the crystal again in r²SCAN+U, with U − J = 5 eV on Dy's 4f electrons, which are in the valence, without spin–orbit coupling and without moving an atom. It started Dy as Dy³⁺, 4f⁹, with all 4f spins parallel.", "The shell keeps that count. Its empty orbitals take 0.05 electrons more, by mixing with the neighbours' states.", "The highest filled 4f level is centred 3.9 eV below the top of the filled states that are less than half 4f, and the lowest empty one 2.2 eV above that top. Against an anion's states this method often puts a trivalent ion's 4f levels 1.5 to 2.5 eV too low, as measured gaps show.", "Band gap with the 4f electrons: 0.91 eV, from states that are 0% 4f to states that are 0% 4f.", "The spin moment on Dy is 5.01 μB, and the net spin moment 10.00 μB per formula unit. By Hund's rules the free ion has an orbital moment too, which is left out here, and which adds to the spin, for J = 15/2 and gJ = 10.00 μB."]}, "run_times": {"this_calculation": ["Our DFT code, r²SCAN+U ground state and band edges, after a search of 4f occupations in PBEsol+U (20 atoms, 18 k-points, spin-polarised): 8.3 min on 16 vCPUs (AMD EPYC)."]}}